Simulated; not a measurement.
{"step": "RhO(CH2CHCHCH2)* → Rh(CH2CHCHCH2)* + O*", "face": "Rh(211)", "about": "Part of a network of reactions for the thermal atomic layer deposition of Rh on itself. The slab was cut from the crystal at rev-vdW-DF2's lattice (a = 3.811 Å), and is 8.4 Å thick, with its lowest 50% of atoms held. It has (111) terraces three atoms wide, between (100) steps. In rev-vdW-DF2's tests of this slab with Cl, CO and an adatom, a finer k-mesh than the energies' moved an energy of adsorption by up to 0.02 eV (1.3%), a wider cell (where the site was the same) by 0.006 eV (0.4%), and more held layers by 0.03 eV (1.7%), where the percentages are of those energies' mean size. The clean slab has no moment in rev-vdW-DF2, but r²SCAN+rVV10 has a magnetic state that is 2 meV an atom lower, which isn't used.", "method": "Plane-wave PAW DFT in our DFT code. rev-vdW-DF2 made the structures and vibrations, from starts that learned potentials proposed, and r²SCAN+rVV10, optB88-vdW and RPBE are single points on those structures. optB88-vdW is close kin to rev-vdW-DF2, so their agreement shows little, and RPBE has no dispersion, so it binds large fragments too weakly. A star marks what is adsorbed. Each fragment is alone in its cell on a clean face, where a film that grows is crowded and rough. Energies are electronic, with no zero-point energy unless they say so. The slab is Rh72, with its lowest 36 atoms held, in a cell of 1.07 nm² by 25 Å, with a dipole correction. Its k-mesh is 2×2 shifted for structures and 3×3 for energies, which are extrapolated from a Gaussian smearing of 0.2 eV. Each energy had a search for lower electronic states. rev-vdW-DF2's also tested for a magnet, and the other methods have spin only where it found one. Wavenumbers are with the slab held still, so by the reduced mass the stretch of a bond to one of its atoms is too low, by up to about half where that atom is much the lighter. Reactants and products are each at their lowest found, and apart, from runs that aren't among those timed here. Atoms count as bonded within 1.22 times the sum of their covalent radii plus 0.1 Å, and hollows of different stacking aren't told apart.", "search": "The learned potential PET-MAD began 18 scans and 40 guesses with the bonds half made, and refined the lowest, which it also tried at 24 other places. Another learned potential climbed from 32 copies of the lowest tops. DFT tried 3 of the lowest paths, and a lower one may exist. Moves between sites and conformers are taken to be faster than the step. One calculator jumped between all these structures, which is the likely cause of any warning on its trajectory's energy.", "known_errors": ["Against 15 barriers of small molecules on Ru, Rh, Ir and NiAl, derived from measurements (three are those of functionals that match molecular beams, one of them RPBE), the mean absolute error was 0.41 eV (46% of the mean size) in rev-vdW-DF2, 0.50 (55%) in r²SCAN+rVV10, 0.35 (39%) in optB88-vdW and 0.16 (18%) in RPBE. On average rev-vdW-DF2 put the 7 from the gas 0.56 eV (77%) too low, the 5 splittings on the surface 0.29 eV (31%) too low and the 3 recombinations 0.28 eV (22%) too high. In rev-vdW-DF2, 29 differences between them of over 0.2 eV (0.87 on average) were 58% off, and 86% had the right sign. So rev-vdW-DF2 missed our pass mark (0.2 eV and 25%, with differences under 50% off and 85% right in sign). RPBE met it. Trends between faces are barely tested. No measured case had a halogen, a precursor or a large ligand, or was on Mo or a silicide.", "In all 26 whole reactions that were checked against tabulated enthalpies (of metal halides, carbonyls and RuO₄), all four methods put the way from the gaseous precursor to the film too far uphill, by a mean 1.6 to 1.9 eV a molecule (47% to 57% of the mean size). Their spread doesn't show this error, and how it's shared among the steps is unknown.", "A random 162 steps were searched again on PET-MAD alone, about three times as hard and from another seed. In rev-vdW-DF2 its top was over 0.1 eV lower (about 14% of a typical barrier) in 24, and that much higher in 11. Only 10 of the lower ones were converged saddles that lead to the products, and those were at most 0.5 eV lower.", "As a test of the program alone, VASP made r²SCAN+rVV10 single points on the same structures for 1099 steps of smaller fragments without spin. Its barriers differed from our DFT code's by a mean 0.004 eV (0.6% of their mean size), and by at most 0.03."], "outcome": "The top is a saddle that was converged on DFT's forces, with a negative curvature along its mode. DFT relaxations from its two sides gave the structures before and after it. Those could stop at 0.05 eV/Å, so either may be a shelf and no true minimum.", "top_above_the_reactants_eV": {"rev-vdW-DF2": 0.29, "r²SCAN+rVV10": 0.37, "optB88-vdW": 0.21, "RPBE": 0.16, "range": "0.21 eV, 82% of their mean size (0.16 eV without RPBE)"}, "reaction_energy_eV": {"rev-vdW-DF2": -0.2, "r²SCAN+rVV10": -0.1, "optB88-vdW": -0.27, "RPBE": -0.48, "range": "0.38 eV, 145% of their mean size (0.17 eV without RPBE)", "signs": "agree"}, "rates": {"about": "By transition-state theory, at kT/h over the highest in free energy of the top and the two sides, with no tunnelling, diffusion or count of equivalent paths. Where two fragments meet, a constant is per site, and is to be multiplied by both coverages. The adsorbate's atoms vibrate harmonically on a rigid slab, with imaginary modes and those under 50 cm⁻¹ raised to that, which understates the entropy of what is loosely bound.", "°C": [200, 300, 400], "forward": {"rev-vdW-DF2_zero_point_change_to_the_top_eV": -0.01, "rev-vdW-DF2_prefactor_over_the_top_at_300_°C_per_s": "1.9e+13", "log10_rate_constant_per_s": {"rev-vdW-DF2": [10.2, 10.8, 11.2], "r²SCAN+rVV10": [9.4, 10.1, 10.6], "optB88-vdW": [11.0, 11.5, 11.8], "RPBE": [11.6, 11.9, 12.1], "range": [2.2, 1.8, 1.5], "range_without_RPBE": [1.6, 1.4, 1.2]}}, "backward": {"rev-vdW-DF2_zero_point_change_to_the_top_eV": -0.02, "rev-vdW-DF2_prefactor_over_the_top_at_300_°C_per_s": "3.4e+12", "log10_rate_constant_per_s": {"rev-vdW-DF2": [7.4, 8.3, 9.0], "r²SCAN+rVV10": [7.7, 8.5, 9.2], "optB88-vdW": [7.5, 8.4, 9.1], "RPBE": [5.9, 7.1, 7.9], "range": [1.8, 1.4, 1.3], "range_without_RPBE": [0.3, 0.2, 0.2]}}}, "in_rev-vdW-DF2": {"apart": {"RhO(CH2CHCHCH2)*": "Rh to 5 Rh; C to 1 Rh (×4); O to 2 Rh", "Rh(CH2CHCHCH2)*": "Rh to 5 Rh; C to 1 Rh (×2)", "O*": "O to 2 Rh"}, "along_the_path": {"before": {"eV_against_the_top_on_the_structures_mesh": -0.06, "parting_Rh1–O12_Å": 2.08, "bonded": "Rh to 5 Rh; C to 1 Rh (×2); O to 2 Rh"}, "top": {"eV_against_the_top_on_the_structures_mesh": 0.0, "parting_Rh1–O12_Å": 2.41, "bonded": "Rh to 5 Rh; C to 1 Rh (×2); O to 2 Rh"}, "after": {"eV_against_the_top_on_the_structures_mesh": -0.08, "parting_Rh1–O12_Å": 2.94, "bonded": "Rh to 5 Rh; C to 1 Rh (×2); O to 3 Rh"}}, "at_the_top": {"bonds_to_the_slab_Å": {"Rh1–Rh(s)": [2.56, 2.61, 2.66, 2.7, 2.71], "C7–Rh(s)": [2.18], "C9–Rh(s)": [2.08], "O12–Rh(s)": [2.0, 2.02]}, "own_bonds_Å": {"Rh1–C2": 2.12, "Rh1–C5": 2.2, "C2–C5": 1.42, "C5–C7": 1.46, "C7–C9": 1.46}, "bader_charge_e": -0.66, "bader_charges_e": {"Rh1": 0.26, "C2": -0.1, "C5": -0.06, "C7": -0.08, "C9": -0.12, "O12": -0.8}, "work_function_eV": {"clean": 5.15, "with_it": 4.64}, "d_band_centre_of_the_bonded_atoms_when_clean_eV": -1.75, "largest_move_of_a_slab_atom_Å": 0.16, "wavenumbers_cm-1": "147i 58 78 100 127 144 166 274 319 325 384 433 458 465 521 615 703 796 862 891 894 936 994 1113 1172 1193 1262 1381 1406 1463 2931 2959 3012 3012 3019 3099", "structure_Å": "Rh1 0.00 0.00 0.81; C2 -0.34 0.05 2.90; H3 -0.51 -0.96 3.28; H4 0.49 0.60 3.36; C5 -1.41 0.76 2.31; H6 -1.33 1.85 2.21; C7 -2.75 0.20 2.11; H8 -2.93 -0.77 2.60; C9 -3.89 1.09 1.98; H10 -4.80 0.77 2.52; H11 -3.68 2.17 2.10; O12 2.21 0.95 0.83; Rh(s) -1.17 1.02 -1.40; Rh(s) 0.92 -0.76 -1.46; Rh(s) 1.23 1.85 -0.65; Rh(s) -2.53 -0.70 0.14; Rh(s) -0.46 -2.44 0.02; Rh(s) -4.65 0.91 0.05; Rh(s) 3.33 0.10 -0.63"}}, "run_times": ["a search for a fragment's poses with the learned potential PET-MAD (84 atoms): 682 s on 16 vCPUs (AMD EPYC).", "a search for a step's saddles with the learned potential PET-MAD (84 atoms): 1,167 s on 16 vCPUs (Intel Xeon).", "rev-vdW-DF2 search for a saddle and its ends in our DFT code, with the learned potential PET-MAD choosing the steps (84 atoms): 755 s on 16 vCPUs (AMD EPYC).", "rev-vdW-DF2 relaxation of a slab in our DFT code (72 atoms): 34 s on 16 vCPUs (AMD EPYC).", "rev-vdW-DF2 single point on a slab in our DFT code, with a search for lower electronic states, 3 runs (72 to 84 atoms): 25 to 797 s each on 16 vCPUs (AMD EPYC, Intel Xeon).", "r²SCAN+rVV10 single point on a slab in our DFT code, with a search for lower electronic states, 2 runs (72 to 84 atoms): 122 to 380 s each on 16 vCPUs (AMD EPYC, Intel Xeon).", "optB88-vdW single point on a slab in our DFT code, with a search for lower electronic states, 2 runs (72 to 84 atoms): 38 to 49 s each on 16 vCPUs (AMD EPYC).", "RPBE single point on a slab in our DFT code, with a search for lower electronic states, 2 runs (72 to 84 atoms): 29 to 128 s each on 16 vCPUs (AMD EPYC, Intel Xeon).", "searches for saddles and their ends with a learned potential, and not DFT (84 atoms): 31 s on one shared H100.", "rev-vdW-DF2 force constants of an adsorbate by finite differences in our DFT code, 2 runs (84 atoms): 902 to 2,533 s each on 16 vCPUs (AMD EPYC, Intel Xeon)."]}